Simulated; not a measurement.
{"compound": "In(C7H9O2)3", "formula": "C21H27InO6", "g_per_mol": 490.3, "ligands_with_charges_guessed_from_their_bond_lengths": {"C7H9O2": "CC(=O)C1=C([O-])CCC1, bound by 2 O in the start"}, "crystal": "This packing is hypothetical. The start is the measured structure of Al(C7H9O2)3 (at 293 K, Perdih, 2012, doi:10.1107/S1600536812021848; COD 2234989), with its Al replaced by In. A real crystal of the compound, if there is one, may pack or join in another way, which would probably make it less volatile. As it's used here, it's in P2_1/c and is made of molecules, with 4 C21H27InO6 in a primitive cell.", "method": "Plane-wave PAW DFT in VASP 6.6.1, at 520 eV, without spin–orbit coupling. rev-vdW-DF2 relaxed the crystal, with its cell and in its starting symmetry unless a mode at Γ proved clearly unstable, and the free molecule. r²SCAN-D4, r²SCAN+rVV10 and, in all but the dearest crystals, PBE0-D4 are single points on those structures. The compound is taken to stay this crystal and to evaporate whole: melting, other crystal forms, the loss of a ligand and decomposition weren't calculated, so a value doesn't show that it can be sublimed. Each molecule is in a cube that keeps it over 9 Å from its images, with a dipole correction. The crystal's k-mesh is 2×1×1 for its energies, in a primitive cell of 8.3×15.3×15.7 Å, and repeats over at least 10.5 Å for its relaxation. PBE0's exact exchange is cut off at 7 Å in both phases. No larger or smaller molecule was tried in the vapour. Its vibrations weren't calculated, so it has no vapour pressure, and the crystal's stability is untested.", "known_errors": ["In a check against measurements, rev-vdW-DF2 met our marks for enthalpies and temperatures, but missed our mark for changes between like compounds. They're mostly halides, carbonyls, cyclopentadienyls and β-diketonates, with no amide or alkoxide. Some vibrations, single points and gases' shapes were redone after its first scores.", "On 69 measured crystals the enthalpy's mean error was 13% in rev-vdW-DF2, 13% in r²SCAN-D4, 19% in r²SCAN+rVV10 and 11% in PBE0-D4, with biases of +8%, +3%, +17% and +3%. Part of that is the measurements', as two of one compound differ by 13% on average, in the 39 that have several. In rev-vdW-DF2 the change between 92 like pairs was off by 14 kJ/mol (81% of its mean size), with the right sign in 40 of the 53 changes of 10 kJ/mol or more.", "On 29, the kelvins at which a measured pressure is reached were off by 8%, 12%, 8% and 12%, in that order of methods, and the pressures by a mean 1.0, 1.6, 1.0 and 1.7 powers of ten. For the 16 metal-organics, hypothetical packings included, log10 of the calculated pressure over the measured one averaged +1.2, +1.9, +0.1 and +2.4, and 9 M(acac)3's entropies of sublimation were 12 to 20% too high, which r²SCAN+rVV10's high enthalpies offset.", "Hypothetical packings were off by 24% in 25 enthalpies and 15% in 6 temperatures, in rev-vdW-DF2. The worst temperature, ZrBr4's, was off by -44%.", "A second DFT program, our DFT code, repeated 44 early crystals' static energies on the same structures. It differed by a mean 1.5% in r²SCAN+rVV10, but was always lower in rev-vdW-DF2: by 4 to 7% for compounds with carbon, and by up to 18% for halides.", "In small crystals, 680 eV (six tested) or finer grids (five) moved the static energies by 0.6% at most. Another 3 Å on the least vacuum and the mesh's least repeat (eleven) moved them by up to 0.3%, or 2% in SbI3. A larger cell for the vibrations moved six crystals' entropies by up to 1.6%, and their lowest optical modes by up to 7%, but in 39 whose first cell had forces of over 0.04 eV/Å it moved the entropy by up to 6%, and in 17 of those a low mode by 10 to 58%. ", "For a random 30 early molecules of over 35 atoms, a longer search of the gas's shapes, from another seed, gained at most 0.6 kJ/mol (0.3% of the static energy). "], "spin": {"net_unpaired_electrons": "0", "about": "No other spin of the crystal's own molecule was calculated."}, "sublimation": [{"change": "In(C7H9O2)3, crystal → In(C7H9O2)3, gas", "static_energy_kJ_per_mol": {"rev-vdW-DF2": 189.7, "r²SCAN-D4": 173.3, "r²SCAN+rVV10": 195.8, "PBE0-D4": 168.2, "range": "27.6 kJ/mol, 15% of their mean size"}, "enthalpy_at_298_K_kJ_per_mol_guessed_as_2RT_less": {"rev-vdW-DF2": 184.7, "r²SCAN-D4": 168.3, "r²SCAN+rVV10": 190.8, "PBE0-D4": 163.2, "range": "27.6 kJ/mol, 16% of their mean size"}}], "parts_of_the_first_static_energy_kJ_per_mol": {"parting_the_rigid_molecules_in_rev-vdW-DF2": 194.0, "their_relaxing_in_the_gas_in_rev-vdW-DF2": -4.3, "the_D4_term_of_r²SCAN-D4": 103.8, "the_D4_term_of_PBE0-D4": 174.6}, "in_rev-vdW-DF2": {"mean_bonds_Å": {"relaxed_crystal": {"In–O": 2.166}, "gas": {"In–O": 2.167}}, "crystal": {"density_g_per_cm3": 1.638, "short_contacts_between_molecules_Å": {"O···H": 2.23, "C···H": 2.51, "H···H": 2.18}, "space_group": "P2_1/c", "hall_symbol": "-P 2ybc", "cell_Å_and_degrees": [8.267, 15.727, 15.33, 90.0, 94.041, 90.0], "fractional_sites": "In 0.1559 0.6698 0.8354; O 0.1194 0.5356 0.8621; O 0.1788 0.8065 0.8198; O 0.0571 0.6558 0.7016; O 0.2611 0.6798 0.9684; O 0.9132 0.6930 0.8726; O 0.3938 0.6504 0.7884; C 0.1694 0.4933 0.9313; C 0.0632 0.8619 0.8206; C 0.1382 0.6473 0.6332; C 0.2891 0.6156 0.0194; C 0.8401 0.7649 0.8619; C 0.4189 0.6403 0.7072; C 0.2534 0.5287 0.0057; C 0.9003 0.8435 0.8342; C 0.3071 0.6361 0.6337; C 0.1366 0.3990 0.9286; C 0.1121 0.9529 0.8087; C 0.0411 0.6504 0.5466; C 0.3682 0.6291 0.1105; C 0.6670 0.7743 0.8859; C 0.5904 0.6339 0.6786; C 0.3132 0.4778 0.0857; C 0.7684 0.9105 0.8365; C 0.3970 0.6230 0.5518; C 0.4273 0.5399 0.1383; C 0.6117 0.8576 0.8411; C 0.5659 0.5922 0.5881; H 0.0460 0.3836 0.8750; H 0.0977 0.3754 0.9914; H 0.2500 0.3648 0.9166; H 0.2432 0.9564 0.8022; H 0.0809 0.9917 0.8652; H 0.0457 0.9814 0.7509; H 0.0452 0.5884 0.5128; H 0.0934 0.6978 0.5037; H 0.9145 0.6666 0.5565; H 0.2756 0.6539 0.1528; H 0.4639 0.6779 0.1104; H 0.6688 0.7787 0.9582; H 0.5921 0.7188 0.8662; H 0.6724 0.6001 0.7266; H 0.6398 0.6993 0.6743; H 0.3779 0.4192 0.0691; H 0.2111 0.4574 0.1236; H 0.7635 0.9538 0.7798; H 0.7881 0.9514 0.8954; H 0.3372 0.5762 0.5065; H 0.4046 0.6830 0.5145; H 0.4290 0.5295 0.2093; H 0.5519 0.5303 0.1194; H 0.5163 0.8903 0.8747; H 0.5606 0.8431 0.7744; H 0.6628 0.6069 0.5448; H 0.5633 0.5225 0.5962"}, "gas": {"In(C7H9O2)3": {"search": "The learned potential OrbMol-v2 relaxed 16 shaken starts, with any groups turned, and no other isomer tried. DFT relaxed the shape that it has in the crystal's start, and the potential's lowest. They ended within 0.3 kJ/mol.", "ligand_atoms_at_bonding_distance": "In has 6 O", "dipole_D": 0.57, "structure_Å": "In -0.006 0.068 -0.042; O -1.891 -0.997 -0.155; O 1.833 1.212 0.054; O 0.892 -1.357 -1.410; O -0.938 1.384 1.402; O -0.576 1.299 -1.728; O 0.677 -1.202 1.578; C -2.930 -0.807 0.582; C 2.230 2.110 -0.778; C 1.497 -2.452 -1.106; C -2.099 1.168 1.896; C 0.213 2.146 -2.276; C 1.271 -2.321 1.393; C -3.051 0.174 1.583; C 1.514 2.549 -1.907; C 1.662 -2.958 0.196; C -4.094 -1.731 0.318; C 3.579 2.719 -0.485; C 2.058 -3.231 -2.270; C -2.653 2.093 2.962; C -0.240 2.924 -3.496; C 1.702 -3.155 2.585; C -4.293 0.375 2.431; C 2.007 3.616 -2.867; C 2.378 -4.256 0.522; C -3.805 1.288 3.578; C 1.067 3.470 -4.085; C 1.963 -4.542 1.982; H -3.871 -2.365 -0.548; H -5.017 -1.158 0.133; H -4.284 -2.368 1.197; H 3.953 2.341 0.474; H 3.517 3.818 -0.453; H 4.296 2.463 -1.282; H 1.536 -4.196 -2.373; H 3.125 -3.460 -2.115; H 1.932 -2.654 -3.194; H -3.016 3.010 2.460; H -1.869 2.400 3.669; H -0.907 3.737 -3.151; H -0.829 2.291 -4.176; H 0.947 -3.128 3.384; H 2.625 -2.705 2.996; H -4.720 -0.567 2.812; H -5.096 0.874 1.853; H 3.065 3.493 -3.151; H 1.915 4.627 -2.423; H 2.106 -5.086 -0.150; H 3.477 -4.137 0.447; H -4.604 1.918 3.994; H -3.412 0.662 4.396; H 0.937 4.410 -4.639; H 1.489 2.726 -4.780; H 2.715 -5.123 2.535; H 1.025 -5.121 1.985"}}}, "run_times": ["r²SCAN single point on a molecule, to choose its spin, in VASP (55 atoms): 129 s on 16 vCPUs (AMD EPYC).", "rev-vdW-DF2 relaxation of a crystal and its cell in VASP (220 atoms): 2,497 s on 32 vCPUs (AMD EPYC).", "single points on a crystal, up to r²SCAN+rVV10, in VASP (220 atoms): 879 s on 32 vCPUs (AMD EPYC).", "single points on a crystal, up to PBE0, in VASP (220 atoms): 2,873 s on 32 vCPUs (AMD EPYC).", "rev-vdW-DF2 single point on a molecule in its crystal's shape, in VASP (55 atoms): 215 s on 16 vCPUs (AMD EPYC).", "a search of a molecule's shapes, with the learned potential OrbMol-v2 (55 atoms): 49 s on 8 vCPUs (Intel Xeon).", "rev-vdW-DF2 relaxation of a molecule in VASP, 2 runs (55 atoms): 1,140 to 2,099 s each on 16 vCPUs (AMD EPYC).", "single points on a molecule, up to r²SCAN+rVV10, in VASP (55 atoms): 643 s on 16 vCPUs (AMD EPYC).", "single points on a molecule, up to PBE0, in VASP (55 atoms): 1,672 s on 16 vCPUs (AMD EPYC)."]}